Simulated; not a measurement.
{"formula": "Na2MnSnS4", "space_group": "C2", "property": "orbital make-up of the electronic states", "method": {"name": "r²SCAN+rVV10, with Löwdin's projections of the states", "program": "our DFT code", "known_error": "In our tests on 61 crystals, our DFT code and VASP agreed within 0.05 eV on a centre and 1 point on a share nine times in ten, but another choice of orbitals often changes a share by 10 to 60% of itself, and typically moves a centre by 0.1 eV, or by 0.3 for an early metal's d and 0.7 for a metal's p."}, "notes": ["Our DFT code projects the states on free atoms' orbitals, made orthogonal by Löwdin's method, and our own script averages over energy, so counts and shares are approximate.", "A shell's centre is the mean energy of the middle 80% of its filled states, over all its element's atoms, and its marks are the means around their 10% and 90% points. Its count includes its share of the bonds, so a formally empty shell has one too.", "Energies are from the valence-band top, and states are counted down to −12 eV, or −17 for Sn 5s, Sn 5p and S 3p. A shell may have gaps between its marks, so its centre is a mean and needn't be a level. Weight in a distant band can pull a mark far out, and the centre too.", "The shares of the highest filled and the lowest empty state are means over any states that are degenerate with them. Those within 0.3 eV can differ, since a flatter band nearby can outweigh that state.", "The rest of the states lies in shells that aren't named, such as most elements' outer s, or in no orbital, as between the atoms. Most metals' empty p shells aren't projected on, so their neighbours' counts and shares take in part of that weight.", "These states are calculated without spin–orbit coupling, which would split Sn 5p.", "The remaining notes are on the crystal's structure and ground state.", "Without a U, the gap in r²SCAN+rVV10 of a compound with moments on an open d shell can be several times too narrow.", "r²SCAN+rVV10 can choose the wrong magnetic order, or give one to a crystal that really has none."], "caution": "The crystal's structure or ground state is in some doubt; see the notes after the results.", "values": {"filled_shells": {"Mn 3d": {"electrons_per_atom": 5.3, "centre_eV": -2.51, "lower_mark_eV": -3.9, "upper_mark_eV": -0.6}, "Sn 5s": {"electrons_per_atom": 1.2, "centre_eV": -8.69, "lower_mark_eV": -13.5, "upper_mark_eV": -6.0}, "Sn 5p": {"electrons_per_atom": 2.0, "centre_eV": null, "lower_mark_eV": null, "upper_mark_eV": -2.4}, "S 3p": {"electrons_per_atom": 4.9, "centre_eV": -2.53, "lower_mark_eV": -4.7, "upper_mark_eV": -1.1}}, "shares_within_0.3_eV_of_the_valence_band_top_percent": {"S 3p": 58, "Mn 3d": 34, "Sn 5p": 1, "the rest": 6}, "shares_within_0.3_eV_of_the_conduction_band_bottom_percent": {"S 3p": 40, "Sn 5s": 27, "Mn 3d": 11, "Sn 5p": 7, "the rest": 16}, "shares_of_the_highest_filled_state_percent": {"S 3p": 60, "Mn 3d": 33, "Sn 5p": 1, "the rest": 5}, "shares_of_the_lowest_empty_state_percent": {"S 3p": 33, "Sn 5s": 21, "Sn 5p": 4, "Mn 3d": 3, "the rest": 39}}, "structure": {"cell": {"a": 8.5, "b": 8.515, "c": 6.593, "beta": 130.07}, "sites": [["Na", "2a", 0, 0, 0], ["Na", "2b", 0, 0.2313, 0.5], ["Mn", "2a", 0, 0.4487, 0], ["Sn", "2b", 0, 0.6831, 0.5], ["S", "4c", 0.2105, 0.5204, 0.4603], ["S", "4c", 0.2328, 0.7929, 0.939]], "relaxed_in": "r²SCAN+rVV10", "starting_structure": "a calculated one, made by putting other elements into a structure from the Materials Project or the Crystallography Open Database and relaxing it with the learned potential PET-OMat"}, "ground_state": {"method": "r²SCAN+rVV10", "program": "our DFT code", "energy_above_hull_meV_per_atom": 44, "magnetic_order": "antiferromagnetic"}, "notes_on_the_results": {"notes": ["Part of Sn 5p lies far down, among the s bands, which pull its lower mark down to −12.6 eV, and can pull its centre too, which comes out at −6.18 eV, so neither is given as a value.", "The remaining notes are on the crystal's structure and ground state.", "The crystal's relaxation moved far from the starting structure."]}, "run_times": {"this_property": ["Our DFT code, r²SCAN+rVV10 single point with density of states (16 atoms, 48 k-points, 567-point k-mesh for the density of states, spin-polarised): 87 s on 16 vCPUs (Intel Xeon)."]}}